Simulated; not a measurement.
{"formula": "Sc3Fe2Ge4", "space_group": "P-1", "property": "altermagnetism and spin splitting", "method": {"name": "r²SCAN", "program": "dft", "known_error": "Its classing of a given order agreed with a second analysis for all 137 antiferromagnets in our tests, so it is as sure as the calculated order and structure."}, "notes": ["These values belong to the calculated collinear order, which may well not be the real one, and another order would have others.", "The remaining notes are on the crystal's structure and ground state.", "r²SCAN puts the magnetic metals Cr, Fe and Co too low in energy beside many of their compounds, so one that has been made can seem unstable, most of all where that element is among its competing phases.", "r²SCAN can give a metal moments that are too large, or that the real one lacks, and can choose the wrong order."], "caution": "The crystal's structure or ground state is in some doubt; see the notes after the results.", "values": {"is_altermagnet": false, "largest_spin_moment_within_a_sphere_μB": 2.47}, "structure": {"cell": {"a": 3.947, "b": 5.659, "c": 7.779, "alpha": 108.16, "beta": 90.46, "gamma": 109.4}, "sites": [["Sc", "1a", 0, 0, 0], ["Sc", "2i", 0.3674, 0.7482, 0.305], ["Fe", "2i", 0.3365, 0.6037, 0.6183], ["Ge", "2i", 0.0568, 0.1502, 0.3914], ["Ge", "2i", 0.2996, 0.5901, 0.9248]], "relaxed_in": "r²SCAN", "starting_structure": "a calculated one from the Alexandria database"}, "ground_state": {"method": "r²SCAN", "program": "dft", "energy_above_hull_meV_per_atom": 42, "magnetic_order": "antiferromagnetic"}, "notes_on_the_results": {"notes": ["In the calculated order, spins are parallel out to 2.48 Å, and opposed in all of the Fe–Fe pairs at 2.89 Å and in all at 3.95 Å. The real crystal's pattern can be another.", "It isn't an altermagnet, since a translation takes one spin's atoms to the other's, which makes the two spins' bands the same at every k-point. None of the orders that were searched is one.", "The remaining notes are on the crystal's structure and ground state.", "The crystal's relaxation began in space group C2/m with 9 atoms in the primitive cell, and didn't keep that symmetry.", "Against the structure on which the magnetic orders were first compared, the lowest one's relaxation strains the crystal by up to 2.8% and shifts atoms by up to 0.14 Å."]}}